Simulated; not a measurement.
{"formula": "Ce3Ga3Ge2O10S3", "space_group": "P-62c", "property": "relaxed structure and ground state", "method": {"name": "LAK", "program": "VASP 6.6.1", "in_general": "The crystal is relaxed with density functional theory in VASP, a plane-wave PAW code, using LAK, a meta-GGA functional, with spin. DFT starts from a learned potential's guess (PET-MAD or PET-OMat) where that lies near the starting structure, and from the starting structure too where the guess goes far. A few collinear magnetic orders are tried wherever a moment survives, and the relaxation keeps the starting symmetry unless such an order lowers it. All this is at 0 K, for perfectly ordered crystals, without zero-point energy, spin–orbit coupling, a Hubbard U or long-range dispersion forces. VASP gives the energies, forces and stresses, and our own optimiser moves the atoms and the cell, with the stress corrected for the finite cutoff.", "caveats": ["The starting structure is from Yan et al., Dalton Transactions, 2025, doi:10.1039/d5dt01100k."]}, "notes": ["Ce's 4f electrons are in the valence. Functionals often place such levels poorly, and we haven't tested LAK on them."], "caution": "Some of these results are doubtful; see the notes after them.", "structure": {"cell": {"a": 10.221, "c": 7.489}, "sites": [["Ce", "6h", 0.021, 0.3817, 0.25], ["Ga", "6g", 0.811, 0, 0], ["Ge", "4f", "1/3", "2/3", 0.0107], ["O", "2c", "1/3", "2/3", 0.25], ["O", "6g", 0.1762, 0, 0], ["O", "12i", 0.1608, 0.505, 0.5365], ["S", "6h", 0.0187, 0.6945, 0.25]], "relaxed_in": "LAK", "starting_structure": "a measured one, from a paper's table", "before_relaxation": {"space_group": "P-62c", "cell": {"a": 10.099, "c": 7.474}, "sites": [["Ce", "6h", 0.0232, 0.3805, 0.25], ["Ga", "6g", 0.8097, 0, 0], ["Ge", "4f", "1/3", "2/3", 0.0131], ["O", "2c", "1/3", "2/3", 0.25], ["O", "6g", 0.177, 0, 0], ["O", "12i", 0.1599, 0.5038, 0.5337], ["S", "6h", 0.014, 0.6902, 0.25]]}}, "values": {"volume_Å3_per_atom": 16.13, "density_g_per_cm3": 5.05, "formation_energy_eV_per_atom": -2.415, "band_gap_eV": 0.68, "magnetic_order": "ferromagnetic", "net_spin_moment_μB_per_formula_unit": 3.0, "largest_atomic_spin_moment_μB": 0.94}, "notes_on_the_results": {"notes": ["Relaxed Ce₃Ga₃Ge₂O₁₀S₃: space group P-62c, 42 atoms in the primitive cell, 16.13 Å³ per atom, 5.05 g/cm³", "Neighbours: Ce has 7 O at 2.33 to 3.06 Å and 2 S at 3.21 and 3.24 Å [1 more S at 3.84 Å]. Ga has 2 O at 1.87 Å (113° apart) and 2 S at 2.28 Å [GaO₂S₂ tetrahedron, angles 105 to 113°]. Ge has 4 O (3 at 1.75 and 1 at 1.79 Å) [GeO₄, with angles of 102 and 116°]. O1 has 2 Ge at 1.79 Å (180° apart) and 3 Ce at 3.06 Å. O2 has 2 Ga at 1.87 Å (127° apart) and 2 Ce at 2.74 Å. O3 has 1 Ge at 1.75 Å and 2 Ce at 2.33 and 2.54 Å. S has 2 Ga at 2.28 Å (111° apart) and 2 Ce at 3.21 and 3.24 Å. The shortest Ga–Ga distance is 3.35 Å, Ce–Ge 3.55 Å, Ge–Ge 3.58 Å, Ce–Ga 3.70 Å and Ce–Ce 3.76 Å.", "Formation energy: −2.415 eV per atom, from fcc Ce (space group Fm-3m, antiferromagnetic in LAK), α-Ga (space group Cmce), Ge (space group Fd-3m), O₂ molecules and orthorhombic S₈ (space group Fddd).", "Magnetism: undecided, since a doubled cell would be over our limit of 80 atoms, and so no order that alternates from cell to cell was tried. The results here are for the lowest order that was found without doubling the cell, which is ferromagnetic, with a net moment of 3.00 μB per formula unit (μ₀M = 0.103 T). There too, the lowest states are too close to rank with confidence. The moments within atomic spheres, whose radii are about 0.4 of each atom's shortest bond and so grow with it, are Ce 0.94 μB.", "This is the lowest state found from four collinear starts. On the structure relaxed from parallel spins, rougher runs with fewer k-points give the states these energies in meV per Ce, by the share of Ce–Ce pairs that are opposed: parallel, 0; none at 3.76 Å and 2/3 at 5.30 Å, +0.2; all at 3.76 Å and none at 5.30 Å, +0.4; no moments, +700. With the full k-points, and relaxed only where that promised a gain, the best other state lies within 0.1 meV per Ce of it. In the rougher runs, an opposed order at +0.4 meV per Ce has a gap in LAK that is 0.11 eV wider than parallel spins'. In the list, the state at +700 is a metal.", "Band gap (LAK): 0.68 eV. Whether it is direct is left open, since the calculated cell is nearly 2 copies of a smaller one, whose bands it folds together."]}, "run_times": {"this_calculation": ["The learned potential PET-MAD, first guess at the structure, which DFT may not use (42 atoms): 15 s on 4 vCPUs (AMD EPYC).", "VASP, LAK single point, 2 runs (42 atoms, light settings): 36 min (12 k-points, spin-polarised) and 40 min (3×3×3 k-mesh) on 4 vCPUs (AMD EPYC).", "VASP, LAK single point, 7 runs (42 atoms, spin-polarised): from 9.8 min to 3.4 h (both of those: 3×3×3 k-mesh, light settings) on 16 vCPUs, summing to 6.5 h.", "The learned potential PET-OMat, finite-difference Hessian to precondition DFT's relaxation (42 atoms): 11 s on 4 vCPUs (AMD EPYC).", "VASP, LAK relaxation (42 atoms, 36 k-points, spin-polarised, 9 steps): 2.6 h on 16 vCPUs (AMD EPYC).", "VASP, LAK single point with band energies (42 atoms, 36 k-points, bands at 61 k-points, spin-polarised): 2.9 h on 16 vCPUs (AMD EPYC).", "Together these used 196 vCPU-hours."]}}